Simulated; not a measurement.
{"formula": "KAgO", "space_group": "I4/mmm", "property": "point defect", "of": {"defect": "Ag vacancy"}, "method": {"name": "HSE06 supercell at one k-point, with the atoms held where r²SCAN left them after a search in PBEsol, and corrected for its size", "program": "VASP 6.6.1, with our DFT code for the band gap and the permittivities, and pydefect 0.10.1 for the correction", "known_error": "This sort of defect wasn't checked systematically, but donors' levels deeper than 0.1 eV were 0.3 eV from measured ones on average, and anion vacancies' 0.5 eV; it binds localised holes less deeply than our study in r²SCAN, by up to 2 eV in the widest gaps."}, "notes": ["Charges from +3 to −1 were calculated, in a supercell of 48 atoms whose images lie 10.9 Å apart. There, at one mean-value k-point, away from Γ, VASP relaxed 14 defect structures with PBEsol, and then, with r²SCAN, the best at each charge that the defect held. A relaxation stops, often at its first step in the second functional, once it is predicted to gain under 4 meV more in the first or 8 meV in the second, and that gain is counted. One that runs out of steps may have up to 50 meV left. The size correction (after Kumagai and Oba) uses a static permittivity of 5.0 to 6.3 by axis.", "The remaining notes are on the crystal's structure and ground state.", "r²SCAN puts Cu's and Ag's filled d levels too high, so such a compound's gap is typically 0.8 to 1.5 eV too narrow, and can close."], "caution": "Some of these results are doubtful; see the notes after them.", "structure": {"cell": {"a": 9.837, "c": 5.447}, "sites": [["K", "8i", 0.3213, 0, 0], ["Ag", "8h", 0.3513, 0.3513, 0], ["O", "8j", 0.2049, 0.5, 0]], "relaxed_in": "r²SCAN", "starting_structure": "a measured one from the Crystallography Open Database"}, "values": {"stable_charges": null, "transition_levels": null}, "ground_state": {"method": "r²SCAN", "program": "our DFT code", "energy_above_hull_meV_per_atom": 0, "magnetic_order": "none"}, "notes_on_the_results": {"notes": ["VASP then ran HSE06 on four of the defect's structures and on the perfect cell, with the atoms held. Those are the states that were stable in r²SCAN or might become so, and the hybrid hasn't tested any other charge. The valence-band top is the perfect cell's highest level, moved by r²SCAN's step from its k-point to the true top, and the gap of 2.9 eV is HSE06's by our DFT code.", "Its levels in HSE06 aren't settled, since not every run finished soundly.", "Counting from the valence-band top, the study from r²SCAN's energies, in the same gap, has (+1/0) unsettled at 0.22 eV; (0/−1) at 1.39 eV. That study's energy at a charge of 0 isn't plain r²SCAN's, whose self-interaction tends to spread a carrier. The trapped hole's energy is taken from its orbital, as calculated in the same structure without that carrier.", "These further numbers aren't settled. By HSE06's own states, at +1, 0 and −1, (+1/0) lies 0.74 eV above the valence-band top, and (0/−1) lies 1.20 eV above the valence-band top."]}, "run_times": {"this_property": ["Our DFT code, r²SCAN single point (12 atoms, 45 k-points): 5 s on 4 vCPUs (Intel Xeon).", "Our DFT code, HSE06 single point with band energies (12 atoms, 45 k-points, bands at 2 k-points): 47 s on 16 vCPUs (Intel Xeon).", "Our DFT code, r²SCAN single point with band energies (12 atoms, 81 k-points, bands at 4 k-points): 7 s on 4 vCPUs (Intel Xeon).", "Our DFT code, r²SCAN DFPT Γ-point phonons, permittivity and Born charges with their ground state (12 atoms, 81 k-points, further k-points of its own for the field's response): 36 s on 16 vCPUs (AMD EPYC).", "pydefect, finite-size charge corrections, 21 runs: 2 to 3 s each on 4 vCPUs, summing to 46 s.", "Its runs, timed or not, include those on the perfect crystal, and the semilocal search for the defect's structures."]}}